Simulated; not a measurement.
{"formula": "Ti3SeBr7", "space_group": "P3", "property": "magnetic ordering temperature, exchange couplings and magnons", "method": {"name": "r²SCAN+U+rVV10 (U = 1.4 eV on Ti) fit to collinear orders' energies, with a classical Monte Carlo", "program": "The DFT code and UppASD 6.0.2", "known_error": "On oxides and fluorides with a U it was mostly too low, and came within a quarter of the measured ordering temperature for 7 of 9 in our first test but only 1 of 11 in a second, where it gave 0.1 to 2 times the measured one, and it was far too high for a ferromagnetic iodide."}, "notes": ["These values belong to the calculated collinear order, which may well not be the real one, and another order would have others.", "The couplings are from the energies of collinear orders, with the relaxed crystal held. 22 runs were made, in cells of up to 44 atoms. The k-meshes have 12 to 18 points.", "The Curie–Weiss temperature is much rougher than an ordering temperature, and can have the wrong sign where couplings compete.", "A coupling's neighbours are the number of such pairs that an atom of its first site has, on average.", "With the same couplings, quantum spins S would have mean-field and Curie–Weiss temperatures (S + 1)/S times as large as these classical ones.", "With a U the couplings and magnons may still be too strong. Classical spins order too low, which can hide that in the temperature.", "The remaining notes are on the crystal's structure and ground state.", "In our tests on five chlorides and bromides, the gap in r²SCAN with a U was up to 1.5 eV too narrow.", "r²SCAN+U+rVV10 can choose the wrong magnetic order, or give one to a crystal that really has none.", "A U can give moments to a compound with one d electron that really has none, as it does the metal SrVO₃, and VO₂, whose ions really pair.", "With a U, an order of the d orbitals can distort a crystal far more than it really does."], "caution": "Some of these results are doubtful; see the notes after them.", "structure": {"cell": {"a": 7.439, "c": 6.203}, "sites": [["Ti", "3d", 0.1579, 0.3171, 0], ["Se", "1a", 0, 0, 0.2451], ["Br", "1b", "1/3", "2/3", 0.7515], ["Br", "3d", 0.0059, 0.4996, 0.2282], ["Br", "3d", 0.3277, 0.1712, 0.7515]], "relaxed_in": "r²SCAN+U+rVV10 (U = 1.4 eV on Ti)", "starting_structure": "a calculated one, made by putting other elements into a structure from the Materials Project or the Crystallography Open Database and relaxing it with the learned potential PET-OMat"}, "values": {"curie_temperature_K": null, "mean_field_temperature_K": null, "curie_weiss_temperature_K": 62, "model_keeps_the_order": null, "magnon_bandwidth_meV": null, "mean_spins_with_what_they_induce_μB": {"Ti": 1.0}, "chief_couplings": [{"pair": "Ti–Ti", "distance_Å": 3.54, "neighbours": 0.667, "J_meV": 7.42}, {"pair": "Ti–Ti", "distance_Å": 3.54, "neighbours": 0.667, "J_meV": 7.06}, {"pair": "Ti–Ti", "distance_Å": 3.54, "neighbours": 0.667, "J_meV": 6.97}, {"pair": "Ti–Ti", "distance_Å": 3.9, "neighbours": 0.667, "J_meV": 1.29}, {"pair": "Ti–Ti", "distance_Å": 3.9, "neighbours": 0.667, "J_meV": 1.23}, {"pair": "Ti–Ti", "distance_Å": 3.9, "neighbours": 0.667, "J_meV": 1.21}, {"pair": "Ti–Ti", "distance_Å": 6.2, "neighbours": 0.667, "J_meV": -0.97}]}, "ground_state": {"method": "r²SCAN+U+rVV10", "program": "dft", "energy_above_hull_meV_per_atom": 10, "magnetic_order": "ferromagnetic", "kind_of_order_is_decided_in_this_method": false}, "notes_on_the_results": {"notes": ["They are fitted to E = −Σ J e·e over pairs of unit vectors, so a positive J favours parallel spins. There are 7 couplings, out to 6.2 Å, which take in those of longer bonds. The fit has no separate term for 2 bonds within that reach, the shortest at 6.20 Å, so their couplings are either missing or taken in by others. The fit misses the energies by 0.35 meV per spin, where those energies span 12 meV per spin. So large a misfit could hide weak couplings that matter, so the results are rough.", "All of one atom's couplings add up to: Ti +16.1 meV.", "Cooled in UppASD, the model ends in another collinear order, 0.64 meV per spin below this order. That gain is 7.4% of the cooled state's energy. In that state the Ti–Ti pairs at 6.20 Å that are parallel in this order have a mean cosine of −1.00. The gain is under twice what the fit misses its own energies by, so it doesn't show which state is really lower.", "In a classical Monte Carlo (UppASD) the cooled state orders at 23 K, against 68 K in mean field. Since that state isn't the collinear order that was calculated, neither of its temperatures is given as a value.", "The remaining notes are on the crystal's structure and ground state.", "The crystal's relaxation began in space group P3m1 with 11 atoms in the primitive cell, and didn't keep that symmetry.", "The magnetic order is undecided, since an order that lay near or below parallel spins in rougher runs has no final run on this structure."]}, "run_times": {"this_property": ["r²SCAN+U+rVV10 single point, 22 runs (spin-polarised): from 10 s (22 atoms, 18 k-points) to 96 s (44 atoms, 12 k-points) on 16 vCPUs, summing to 18 min.", "UppASD, classical Heisenberg Monte Carlo temperature scan with the model's ground state (6 spins and 14 couplings per cell, supercells of some thousands of spins): 26 s on 16 vCPUs (AMD EPYC).", "Together these used 5.0 vCPU-hours."]}}